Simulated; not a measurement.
{"formula": "LaIrBN", "space_group": "P4/nmm", "property": "orbital make-up of the electronic states", "method": {"name": "r²SCAN, with Löwdin's projections of the states", "program": "our DFT code", "known_error": "In our tests on 61 crystals, our DFT code and VASP agreed within 0.05 eV on a centre and 1 point on a share nine times in ten, but another choice of orbitals often changes a share by 10 to 60% of itself, and typically moves a centre by 0.1 eV, or by 0.3 for an early metal's d and 0.7 for a metal's p."}, "notes": ["Our DFT code projects the states on free atoms' orbitals, made orthogonal by Löwdin's method, and our own script averages over energy, so counts and shares are approximate.", "A shell's centre is the mean energy of the middle 80% of its filled states, over all its element's atoms, and its marks are the means around their 10% and 90% points. Its count includes its share of the bonds, so a formally empty shell has one too.", "What a shell has below the lowest energy that is counted, as in the 2s bands of N, O and F, is left out, so its count can be short.", "Energies are from the Fermi level, and states are counted down to −12 eV. A shell may have gaps between its marks, so its centre is a mean and needn't be a level. Weight in a distant band can pull a mark far out, and the centre too.", "Densities of states are of both spins, and are converged to about 5%, except beside narrow peaks and in dips. Those at the Fermi level are averaged over about 0.1 eV, so beside a steep edge they take in its tail.", "The rest of the states lies in shells that aren't named, such as most elements' outer s, or in no orbital, as between the atoms. Most metals' empty p shells aren't projected on, so their neighbours' counts and shares take in part of that weight.", "The d shell of La is wide enough to take in part of the neighbours' states, so its weight in the filled states and at the Fermi level can be too high.", "The f shell of La is empty in the free atom, so its count is mixed in from other states, and its weight in the filled states and at the Fermi level depends much on the projection.", "These states are calculated without spin–orbit coupling, which would split Ir 5d."], "values": {"filled_shells": {"La 5d": {"electrons_per_atom": 1.6, "centre_eV": -3.39, "lower_mark_eV": -6.6, "upper_mark_eV": -1.0}, "La 4f": {"electrons_per_atom": 0.2, "centre_eV": -2.64, "lower_mark_eV": -5.7, "upper_mark_eV": -0.9}, "Ir 5d": {"electrons_per_atom": 7.9, "centre_eV": -3.2, "lower_mark_eV": -6.4, "upper_mark_eV": -1.2}, "B 2p": {"electrons_per_atom": 2.1, "centre_eV": -4.84, "lower_mark_eV": -7.5, "upper_mark_eV": -1.5}, "N 2p": {"electrons_per_atom": 4.0, "centre_eV": -3.61, "lower_mark_eV": -5.9, "upper_mark_eV": -1.7}}, "states_at_the_fermi_level_per_eV_per_atom": 0.2, "mean_states_per_eV_per_atom_in_ranges_from_the_fermi_level": {"−1.5 to 0 eV": 0.34, "−0.3 to 0 eV": 0.23, "0 to 0.3 eV": 0.17, "0 to 1.5 eV": 0.26}, "shares_at_the_fermi_level_percent": {"Ir 5d": 34, "La 5d": 27, "B 2p": 20, "N 2p": 7, "La 4f": 4, "the rest": 8}, "states_at_the_fermi_level_per_eV_per_atom_of_its_element": {"La 5d": 0.22, "La 4f": 0.033, "Ir 5d": 0.28, "B 2p": 0.16, "N 2p": 0.059}}, "structure": {"origin_choice": 2, "cell": {"a": 3.878, "c": 7.573}, "sites": [["La", "2c", 0.25, 0.25, 0.3292], ["Ir", "2a", 0.75, 0.25, 0], ["B", "2c", 0.25, 0.25, 0.8561], ["N", "2c", 0.25, 0.25, 0.6591]], "relaxed_in": "r²SCAN", "starting_structure": "a calculated one from the Open Quantum Materials Database"}, "ground_state": {"method": "r²SCAN", "program": "our DFT code", "energy_above_hull_meV_per_atom": 0, "magnetic_order": "none"}, "notes_on_the_results": {"notes": ["Within 1.5 eV of the Fermi level the density of states, per eV and atom and averaged over about 0.1 eV, is highest (0.56) at the lower end of that range. Within 1.5 eV of the Fermi level it is lowest (0.14) at +0.30 eV."]}, "run_times": {"this_property": ["Our DFT code, r²SCAN single point with density of states (8 atoms, 405 k-points, 2,601-point k-mesh for the density of states): 10 s on 16 vCPUs (AMD EPYC)."]}}